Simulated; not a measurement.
{"formula": "Ba2TmInSe5", "space_group": "Cmc2_1", "property": "spontaneous polarisation and its reversal", "method": {"name": "r²SCAN+rVV10, by the Berry phase along a path from a relaxed non-polar structure, at 0 K", "program": "Our DFT code, with our own scripts for that structure, the path, the branch and the barrier", "known_error": "In our tests on 22 ferroelectric phases, the polarisation at 0 K was typically 28% from the one measured at finite temperature and usually too high, by half or more in all five with barriers under 5 meV per atom. At worst it was 6.6 times the measured one in SrBi₂Ta₂O₉ and 3.5 times in Sn₂P₂S₆, or 1.9 and 2.3 times other published values, which we took up only after seeing those misses. No measurement tests the barrier or the field."}, "notes": ["The polarisation is the change from the reference, a non-polar structure halfway to the reversed crystal, on the one branch that the Berry phase follows over 6 points of a path from there to the crystal, which are interpolated and not relaxed. It is the charge that this route carries, and one that moves other atoms, or turns whole molecules, can give another size or the opposite sign.", "The reference was relaxed with its symmetry held, and is given with its own axes, origin and order of sites.", "The reference is the top of the path. Another route could be easier.", "The ideal field comes from the path's steepest slope of the energy against the polarisation, with the whole crystal turning over at once. Real crystals switch at far lower fields, by moving the walls between domains, if they don't break down first.", "The search went on to far references, which take a large shear, or a shift of over 1.2 Å for some atom or 0.56 Å as a root mean square.", "Of two far references that were found, DFT was given only the one that a learned potential, PET-OMat, chose after relaxing each itself. No value here is the potential's.", "References were sought only in the crystal's primitive cell. An antipolar order that needs a larger cell wasn't tried, and could lie far lower, even below the crystal.", "The tests that give the known error had no compound of Tm.", "The remaining notes are on the crystal's structure and ground state.", "Tm is calculated as trivalent, with its 4f electrons held in the core, so their moment and levels are left out. Its PAW file is pslibrary's, regenerated with an added f projector that was set by agreement with VASP.", "Tm's empty 4f level may really lie below the conduction band, and narrow the gap.", "The gap in r²SCAN+rVV10 is typically 20 to 30% too narrow, by our tests."], "values": {"spontaneous_polarisation_μC_per_cm2": 28.0, "switching_barrier_upper_bound_meV_per_atom": 154, "polar_well_depth_upper_bound_meV_per_atom": 154, "ideal_switching_field_upper_bound_MV_per_cm": 72.2, "its_components_along_the_axes_μC_per_cm2": {"c": 28.0}, "quanta_between_branches_μC_per_cm2": {"c": 40.3}, "shifts_along_the_polarisation_Å": {"Ba1": 0.37, "Ba2": 0.2, "Tm": 0.01, "In": 1.08, "Se1": -0.43, "Se2": 0.07, "Se3": 0.08, "Se4": 0.25, "Se5": 0.04}, "reference_band_gap_eV": 0.33, "reference_energy_above_the_crystal_meV_per_atom": 154, "reference_structure": {"space_group": "Cmcm", "cell": {"a": 4.364, "b": 19.309, "c": 12.682}, "sites": [["Ba", "8f", 0, 0.3908, 0.0593], ["Tm", "4c", 0, 0.7259, 0.25], ["In", "4c", 0, 0.087, 0.25], ["Se", "4a", 0, 0, 0], ["Se", "4c", 0, 0.5209, 0.25], ["Se", "4c", 0, 0.8589, 0.25], ["Se", "8f", 0, 0.1957, 0.1085]]}}, "structure": {"cell": {"a": 4.24, "b": 18.746, "c": 13.303}, "sites": [["Ba", "4a", 0, 0.1178, 0], ["Ba", "4a", 0, 0.1334, 0.3689], ["Tm", "4a", 0, 0.2108, 0.6641], ["In", "4a", 0, 0.4478, 0.2445], ["Se", "4a", 0, 0.0515, 0.6304], ["Se", "4a", 0, 0.2911, 0.0268], ["Se", "4a", 0, 0.3119, 0.3108], ["Se", "4a", 0, 0.3551, 0.6816], ["Se", "4a", 0, 0.495, 0.9158]], "relaxed_in": "r²SCAN+rVV10", "starting_structure": "a calculated one from the Open Quantum Materials Database"}, "ground_state": {"method": "r²SCAN+rVV10", "program": "our DFT code", "energy_above_hull_meV_per_atom": 0, "magnetic_order_without_4f_moments": "none"}, "notes_on_the_results": {"notes": ["The shifts of the crystal's sites run from the reference to the crystal, and are measured from the mean of the Se atoms. The largest shift in any direction is 1.27 Å, of In.", "The path has a gap at every point that was calculated.", "A far one, in space group C2/c, lies 230 meV per atom above the crystal. It gives no polarisation, since it has no gap, or one under 0.15 eV, in r²SCAN+rVV10 (whose gaps are usually too narrow)."]}, "run_times": {"this_property": ["Our DFT code, r²SCAN+rVV10 relaxation, 4 runs (18 atoms): from 12 s (40 k-points, 2 steps) to 40 s (20 k-points, 11 steps) on 16 vCPUs, summing to 1.8 min.", "Our DFT code, r²SCAN+rVV10 single point, 2 runs (18 atoms): 16 s (80 k-points) and 35 s (192 k-points) on 16 vCPUs (AMD EPYC).", "Our DFT code, r²SCAN+rVV10 single point with band energies, 2 runs (18 atoms, 80 k-points): 23 s (bands at 4 k-points) and 35 s (bands at 69 k-points) on 16 vCPUs (Intel Xeon).", "Our DFT code, r²SCAN+rVV10 single point with Berry-phase polarisation, 6 runs (18 atoms, 72 k-points): 15 to 19 s each on 16 vCPUs, summing to 1.7 min.", "The learned potential PET-OMat, screening of polarisation-switching paths (18 atoms, 2 paths): 13 s on 4 vCPUs (Intel Xeon).", "Together these used 86 vCPU-minutes."]}}